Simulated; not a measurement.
{"title": "The resistivity that dilute Pt adds to Nb", "method": "Plane-wave PAW DFT in our DFT code, at 570 eV with a Fermi–Dirac smearing of 0.1 eV. In a small cell of 64 sites, r²SCAN relaxed each defect from one or more shaken starts with no symmetry, and the lowest end was searched for lower electronic and magnetic states in each functional but LAK, which is run without spin, and only where r²SCAN finds no moment. A moment that gains under 0.01 eV is dropped. That form, and up to two within 0.2 eV of it, were then relaxed with their symmetry held in a large cell of 216 sites at the crystal's own lattice, which chose between them. The resistivity is that of a lone defect in the infinite metal, to all orders in the large cell's self-consistent potential (on 4×4×4 k-points), and is averaged over its equivalent sites and orientations. One at.% is one defect for each 100 of the crystal's atoms. PBEsol, RPBE and LAK take the same structure, scaled to their own volume of the crystal. It's the cold, dilute limit, with no phonons, clusters or Kondo effect, and with no spin–orbit coupling unless that is named.", "our tests": "In our r²SCAN tests on about ten symmetric defects in six good metals, a denser mesh or a smearing of 0.04 eV changed the resistivity by at most 2%, and a cell of half the size by at most 4% (or 5% for one very weak scatterer). On 28 impurities' places, about twice as many fresh starts of the same kinds found nothing lower by more than about 0.01 eV, but other kinds of start often did. The functionals' spread is no bound on the error. Where H, B, C, N, O, F, P, S, Cl or Ar stands for a host atom, it was also searched from farther off that site. That found a lower form or pair at about one site in five, as their records say. Other guests had that search only in a few roomy hosts. About 600 of the searched sites also had a wider search in VASP, which led to a still lower form or pair at about 4% of them, so some of the rest probably have one too.", "lab check": "This method passed its lab check on elemental metals. The main method differed from the measured residual resistivities of 67 solutes and vacancies, in 12 elemental metals, by 30% on average, where our limit for passing is 35%. The 6 vacancies were off by a factor of 1.6 on average (5 too high), and the 12 solutes in cobalt by a factor of 1.6 on average (11 too low). The worst was a magnetic solute, too low by a factor of 4.9 in r²SCAN, but within a quarter in three other functionals. The main method differed from 6 less certain values, among them Ru's only two, by a factor of 2.3 on average. We found no measurement for Rh, Ir or a compound.", "host": {"formula": "Nb", "structure": "bcc", "space group": "Im-3m (229)", "a, b and c in r²SCAN, Å": [3.304, 3.304, 3.304]}, "defects": [{"defect": "Pt on the Nb site", "the added resistivity in the dilute limit, in µΩ·cm per at.%, as a mean over directions": {"r²SCAN": 2.45, "PBEsol": 2.38, "RPBE": 2.45, "LAK": 2.6}, "the methods' range, as % of their mean": 9, "that resistivity from the small cell, in r²SCAN": {"relaxed": 2.41, "with the host's atoms left on their sites": 2.29, "relaxed, with spin–orbit coupling": 2.42}, "the relaxed defect, in r²SCAN": {"nearest atoms' distances from it, Å (and those of their sites in the perfect crystal)": ["8 Nb at 2.86 (2.86)", "6 Nb at 3.29 (3.30)"], "largest move of a host atom, Å": 0.02, "swelling of the crystal at a fixed number of sites, Å³, from the stress": -4.7, "Bader charge, e": -1.88}, "search": {"starts": 1}}], "series": ["The resistivity of Pt in place of an atom in conductors for wiring", "The resistivity of foreign atoms on the Nb site of Nb"], "structures, in r²SCAN": {"crystal": {"primitive vectors, Å": [[-1.6522, 1.6522, 1.6522], [1.6522, -1.6522, 1.6522], [1.6522, 1.6522, -1.6522]], "atoms, Å": ["Nb 0 0 0"], "supercell, in primitive vectors": [[6, 0, 0], [0, 6, 0], [0, 0, 6]]}, "Pt on the Nb site": {"place in the crystal, Å": [0.0, 0.0, 0.0], "nearest atoms, from there": ["Pt 0 0 0", "Nb 1.65 1.65 -1.65", "Nb -1.65 -1.65 1.65", "Nb 1.65 -1.65 1.65", "Nb -1.65 1.65 -1.65", "Nb -1.65 1.65 1.65", "Nb 1.65 1.65 1.65", "Nb 1.65 -1.65 -1.65", "Nb -1.65 -1.65 -1.65", "Nb 3.287 0 0", "Nb -3.287 0 0", "Nb 0 3.287 0", "Nb 0 0 3.287", "Nb 0 -3.287 0", "Nb 0 0 -3.287", "Nb 0 -3.296 3.296", "Nb 0 3.296 -3.296", "Nb -3.296 0 3.296", "Nb 3.296 3.296 0", "Nb 3.296 0 3.296", "Nb -3.296 3.296 0", "Nb 0 3.296 3.296", "Nb 0 -3.296 -3.296", "Nb 3.296 0 -3.296", "Nb 3.296 -3.296 0", "Nb -3.296 0 -3.296", "Nb -3.296 -3.296 0"]}}, "run_times": ["r²SCAN relaxation of the perfect crystal in our DFT code (1 atoms): 4 s on 8 vCPUs (AMD EPYC).", "r²SCAN relaxations from several starts, without symmetry, in our DFT code (64 atoms): 1,382 s on 16 vCPUs (Intel Xeon 6975P-C).", "r²SCAN search for lower electronic states in our DFT code (64 atoms): 1,141 s on 16 vCPUs (Intel Xeon).", "PBEsol stresses of the perfect crystal, for its volume, in our DFT code (1 atoms): 7 s on 8 vCPUs (AMD EPYC).", "PBEsol search for lower electronic states in our DFT code (64 atoms): 243 s on 16 vCPUs (Intel Xeon).", "RPBE stresses of the perfect crystal, for its volume, in our DFT code (1 atoms): 7 s on 8 vCPUs (AMD EPYC).", "RPBE search for lower electronic states in our DFT code (64 atoms): 320 s on 16 vCPUs (Intel Xeon 6975P-C).", "r²SCAN relaxation in our DFT code (216 atoms): 211 s on 16 vCPUs (AMD EPYC 9R45).", "r²SCAN residual resistivity in our DFT code, 3 runs (64 to 216 atoms): 92 to 553 s each on 16 vCPUs (Intel Xeon, Intel Xeon 6975P-C, Intel Xeon Platinum 8375C).", "PBEsol residual resistivity in our DFT code (216 atoms): 1,020 s on 16 vCPUs (Intel Xeon).", "RPBE residual resistivity in our DFT code (216 atoms): 562 s on 16 vCPUs (Intel Xeon 6975P-C).", "LAK stresses of the perfect crystal, for its volume, in our DFT code (1 atoms): 10 s on 8 vCPUs (AMD EPYC).", "LAK residual resistivity in our DFT code (216 atoms): 804 s on 16 vCPUs (Intel Xeon 6975P-C).", "r²SCAN+SOC residual resistivity in our DFT code (64 atoms): 676 s on 16 vCPUs (Intel Xeon).", "r²SCAN single point on the perfect supercell in our DFT code, 2 runs (64 to 216 atoms): 40 to 60 s each on 16 vCPUs (AMD EPYC, Intel Xeon).", "PBEsol single point on the perfect supercell in our DFT code (216 atoms): 57 s on 16 vCPUs (AMD EPYC).", "RPBE single point on the perfect supercell in our DFT code (216 atoms): 57 s on 16 vCPUs (AMD EPYC).", "r²SCAN stresses of the perfect crystal, for its volume, in our DFT code (1 atoms): 8 s on 8 vCPUs (AMD EPYC)."]}